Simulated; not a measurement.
{"formula": "Mn2PdN", "space_group": "Pmmn", "property": "electric field gradients and quadrupole couplings", "method": {"name": "r²SCAN", "program": "dft", "known_error": "In our tests on 74 crystals, none a known magnet or with a U, 83 quadrupole couplings lay typically 10% from the measured ones, but small ones can be far off, and in four salts with nearly degenerate d orbitals Fe's Mössbauer splittings were mostly 1.6 to 3 times too large."}, "notes": ["The gradients are for atoms at rest. Vzz is the tensor's principal value of largest size. A coupling is the size of eQVzz/h, for the isotope's tabulated quadrupole moment Q (Stone, IAEA, INDC(NDS)-0833, 2021). A site's number counts its element's sites in the structure's order.", "The gradients are those of the magnetic state, whose order, uneven filling of the orbitals or slight distortion can give a site a gradient or an asymmetry that the structure's symmetry forbids. Where it makes a site's atoms differ, the largest is given. An NQR line leaves out the hyperfine field of that order, which would split it.", "The remaining notes are on the crystal's structure and ground state.", "r²SCAN can give a metal moments that are too large, or that the real one lacks, and can choose the wrong order.", "r²SCAN's large moments on Mn made several metals' volumes over 5% too large in our tests."], "caution": "Some of these results are doubtful; see the notes after them.", "structure": {"origin_choice": 2, "cell": {"a": 2.898, "b": 4.033, "c": 8.363}, "sites": [["Mn", "2a", 0.25, 0.25, 0.0837], ["Mn", "2a", 0.25, 0.25, 0.7302], ["Pd", "2a", 0.25, 0.25, 0.4113], ["N", "2b", 0.25, 0.75, 0.0922]], "relaxed_in": "r²SCAN", "starting_structure": "a calculated one from the Alexandria database"}, "values": {"sites": {"Mn1": {"Vzz_1e21_V_per_m2": -3.0, "asymmetry": 0.95, "Vzz_axis": "along b (towards a neighbouring N)", "isotope": "55Mn", "quadrupole_coupling_size_MHz": 23.9, "highest_NQR_line_MHz": 6.38}, "Mn2": {"Vzz_1e21_V_per_m2": -3.6, "asymmetry": 0.62, "Vzz_axis": "towards a neighbouring N", "isotope": "55Mn", "quadrupole_coupling_size_MHz": 28.7, "highest_NQR_line_MHz": 8.1}, "Pd": {"Vzz_1e21_V_per_m2": null}, "N": {"Vzz_1e21_V_per_m2": -0.76, "asymmetry": 0.6, "isotope": "14N", "quadrupole_coupling_size_MHz": 0.374, "highest_NQR_line_MHz": 0.337}}}, "ground_state": {"method": "r²SCAN", "program": "dft", "energy_above_hull_meV_per_atom": 71, "magnetic_order": "antiferromagnetic"}, "notes_on_the_results": {"notes": ["In 10²¹ V/m², Vzz comes out as +3.37 (asymmetry 0.62) at Pd. That isn't given as a value, since it's what is left of large parts that cancel, on which our codes have disagreed.", "By Löwdin's projections, Mn1's d orbitals hold 5.46 electrons, and dxy + dx²−y² − (dxz + dyz)/2 − dz² is +0.10, with z along the axis of Vzz; Mn2's d orbitals hold 5.45 electrons, and dxy + dx²−y² − (dxz + dyz)/2 − dz² is −0.04, with z along the axis of Vzz. These counts move charge from anions to cations, so they compare only between sites with like neighbours, and to about 0.03 electron. A positive imbalance makes Vzz more positive, but uneven p orbitals, which aren't counted, often outweigh it.", "At N, a coarser mesh of k-points may change the gradient by up to a quarter, or by 0.04 × 10²¹ V/m² where it is small.", "Where the asymmetry is near 1, Vzz's sign and axis say little.", "The remaining notes are on the crystal's structure and ground state.", "In its magnetic order, a distortion strains the crystal by up to 1.8% and shifts atoms by up to 0.03 Å, which is averaged out in the structure that is given."]}, "run_times": {"this_property": ["r²SCAN single point with electric field gradients, 2 runs (16 atoms, spin-polarised): 1.7 min (420 k-points) and 3.6 min (960 k-points) on 16 vCPUs (Intel Xeon).", "r²SCAN single point (16 atoms, 420 k-points, spin-polarised): 2.2 min on 16 vCPUs (Intel Xeon).", "Together these used 2.0 vCPU-hours."]}}